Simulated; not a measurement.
{"formula": "RuGa2", "space_group": "Fddd", "property": "relaxed structure and ground state", "method": {"name": "r²SCAN", "program": "VASP 6.6.1", "in_general": "The crystal is relaxed with density functional theory in VASP, a plane-wave PAW code, using r²SCAN, a meta-GGA functional, with spin. DFT starts from a learned potential's guess (PET-MAD or PET-OMat) where that lies near the starting structure, and from the starting structure too where the guess goes far. A few collinear magnetic orders are tried wherever a moment survives, and the relaxation keeps the starting symmetry unless such an order lowers it. All this is at 0 K, for perfectly ordered crystals, without zero-point energy, spin–orbit coupling, a Hubbard U or long-range dispersion forces. VASP gives the energies, forces and stresses, and our own optimiser moves the atoms and the cell, with the stress corrected for the finite cutoff."}, "values": {"volume_Å3_per_atom": 14.01, "density_g_per_cm3": 9.5, "formation_energy_eV_per_atom": -0.434, "cohesive_energy_eV_per_atom": 4.42, "band_gap_eV": 0.27, "least_direct_gap_eV": 1.12, "magnetic_order": "none"}, "structure": {"origin_choice": 2, "cell": {"a": 4.728, "b": 8.19, "c": 8.682}, "sites": [["Ru", "8a", 0.125, 0.125, 0.125], ["Ga", "16f", 0.125, 0.4556, 0.125]], "relaxed_in": "r²SCAN", "starting_structure": "a calculated one from the Materials Project", "before_relaxation": {"space_group": "Fddd", "origin_choice": 2, "cell": {"a": 4.727, "b": 8.189, "c": 8.69}, "sites": [["Ru", "8a", 0.125, 0.125, 0.125], ["Ga", "16f", 0.125, 0.4559, 0.125]]}}, "notes_on_the_results": {"notes": ["Relaxed RuGa₂: space group Fddd, 6 atoms in the primitive cell, 14.01 Å³ per atom, 9.50 g/cm³", "Neighbours: Ru has 10 Ga (4 at 2.56, 2 at 2.71 and 4 at 2.74 Å) and 4 Ru at 3.21 Å. Ga has 5 Ru (2 at 2.56, 1 at 2.71 and 2 at 2.74 Å) and 5 Ga (2 at 2.58, 2 at 2.71 and 1 at 2.77 Å).", "Formation energy: −0.434 eV per atom, from hcp Ru (space group P6_3/mmc) and α-Ga (space group Cmce).", "Cohesive energy: 4.42 eV per atom, from free atoms. The elements' own are Ru 6.29, Ga 2.84. These all leave out spin–orbit coupling, which usually lowers a free atom's energy more than a bound one's, and so would probably lower the crystal's cohesive energy by up to about 0.12 eV per atom.", "Magnetism: no moments survive from a start with parallel spins.", "Band gap (r²SCAN): 0.27 eV, indirect, from Γ to a point near k = (0.68, 0, 0). The least direct gap is 1.12 eV, at a point near k = (0, 0, 0.56). Here k is in the reciprocal axes of the conventional cell."]}, "run_times": {"this_calculation": ["VASP, r²SCAN single point, 3 runs (6 atoms): from 1.7 min (63 k-points, spin-polarised, light settings) to 3.4 min (256 k-points) on 4 vCPUs (Intel Xeon), summing to 7.8 min.", "The learned potential PET-OMat, finite-difference Hessian to precondition DFT's relaxation, 2 runs (6 atoms): 7 to 12 s each on 4 vCPUs (AMD EPYC).", "VASP, r²SCAN relaxation (6 atoms, 5×5×5 k-mesh, 2 steps): 3.5 min on 4 vCPUs (Intel Xeon).", "VASP, r²SCAN relaxation (6 atoms, 240 k-points, 2 steps): 3.1 min on 16 vCPUs (AMD EPYC).", "VASP, r²SCAN single point with band energies (6 atoms, 240 k-points, bands at 310 k-points): 3.7 min on 16 vCPUs (AMD EPYC).", "Together these used 2.6 vCPU-hours."]}}